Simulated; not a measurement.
{"formula": "LuCo3B2", "space_group": "P6/mmm", "property": "sound speeds, the Debye temperature, and rough estimates of the thermal conductivity", "method": {"name": "Christoffel's equation for sound, starting from the crystal as relaxed in BLYP", "program": "dft", "run_in": "BLYP", "by_quantity": ["Debye temperature, longitudinal speed of sound, transverse speed of sound: BLYP, from the elastic constants"], "in_general": "The elastic constants, from strained cells in the ground state's own method, give the speeds and the Debye temperature. Cahill's model gives the conductivity of a glass, and Slack's formula a rough one for the crystal, with no scattering calculated and the anharmonicity guessed from Poisson's ratio. In our test on 51 measured crystals, with r²SCAN's elastic constants, Slack's was typically off by a factor of 2.6, either way. The ground state's own program gives the stresses. Our own scripts fit the elastic constants to them, and apply the published formulas."}, "structure": {"cell": {"a": 5.019, "c": 3.038}, "sites": [["Lu", "1a", 0, 0, 0], ["Co", "3g", 0.5, 0, 0.5], ["B", "2c", "1/3", "2/3", 0]], "relaxed_in": "BLYP", "starting_structure": "a measured one from the Crystallography Open Database"}, "values": {"longitudinal_sound_speed_of_a_polycrystal_in_km/s": 6.06, "shear_sound_speed_of_a_polycrystal_in_km/s": 3.45, "Debye_mean_of_the_sound_speeds_in_km/s": 3.83, "highest_sound_speed_in_any_direction_in_km/s": 6.14, "lowest_sound_speed_in_any_direction_in_km/s": 3.19, "acoustic_impedance_of_a_polycrystal_in_MRayl": 56.7, "Debye_temperature_from_the_elastic_constants_in_K": 512, "least_lattice_thermal_conductivity_at_300_K_by_Cahill's_model_in_W/(m_K)": 1.22, "lattice_thermal_conductivity_at_300_K_by_Slack's_formula_in_W/(m_K)": null}, "notes_on_the_results": {"notes": ["Sound, from the elastic constants by the DFT code's BLYP: in a polycrystal 6.06 km/s lengthwise and 3.45 in shear, from a bulk modulus of 195 GPa, a shear modulus of 111 GPa and a density of 9.36 g/cm³. Its acoustic impedance is 56.7 MRayl.", "The three waves' speeds in km/s are 6.11, 3.67 and 3.47 along a; 5.75, 3.47 and 3.47 along c. Over all directions they range from 3.19 to 6.14.", "Debye temperature: 512 K, from a mean speed of 3.83 km/s, which is over the single crystal's directions and weights the slowest waves most.", "Cahill's model gives 1.22 W/(m K) at 300 K for the conductivity that its lattice would have as a glass, which is roughly the least that it could have.", "In BLYP it is a metal, whose electrons carry and scatter heat, so Slack's estimate is left out."]}, "run_times": {"this_calculation": ["BLYP relaxation in a fixed cell for the elastic constants, 4 runs (6 atoms, 4,312 k-points): from 3 s (1 step) to 49 s (3 steps) on 16 vCPUs, summing to 92 s."]}}